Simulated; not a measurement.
{"formula": "Y2CrO6", "space_group": "C2/c", "property": "quasiparticle band gap", "method": {"name": "G₀W₀ from r²SCAN with the DFT code's correction for the incomplete basis, without phonons or spin–orbit coupling, but for the values that name the coupling", "program": "The DFT code, with the basis correction from", "known_error": "In our tests on 28 compounds of Ti, V or Cr, G₀W₀ from r²SCAN with the basis correction and the self-energy's diagonal alone missed 9 measured band gaps by 0.3 eV on average (by 6% in the median) and by 0.9 at worst, and was too wide in 7 and too narrow in 2. It lay from 0.27 eV below to 2.61 eV above the 19 measured optical gaps, which excitons can lower, and differed from them by 32% in the median. Spin–orbit coupling was included in 24 of those tests."}, "notes": ["For the gap with spin–orbit coupling, each band edge is moved as the coupling moves it in r²SCAN.", "Excitons absorb light below this gap: by some tens of meV in a covalent semiconductor, by up to several tenths of an eV in an oxide, and by 1 to 4 eV where molecular ions or separate groups, such as NO₂⁻ or VO₄³⁻, hold them.", "Coordinates of k are in the reciprocal axes of the conventional cell."], "structure": {"cell": {"a": 13.301, "b": 4.316, "c": 8.108, "beta": 108.49}, "sites": [["Y", "8f", 0.175, 0.0115, 0.0861], ["Cr", "4e", 0, 0.4571, 0.25], ["O", "8f", -0.0007, 0.2299, 0.4126], ["O", "8f", 0.1051, 0.3263, 0.8062], ["O", "8f", 0.2408, 0.4699, 0.6216]], "relaxed_in": "r²SCAN", "starting_structure": "a calculated one from the Open Quantum Materials Database"}, "values": {"band_gap_eV": 3.5, "gap_type": "direct, or nearly so", "valence_top_at": "zone-boundary point k = (1, 0, 0)", "conduction_bottom_at": "zone-boundary point k = (1, 0, 0)", "least_direct_gap_eV": 3.5, "numerical_error_eV": 0.25, "quasiparticle_weight_at_valence_top": 0.74, "quasiparticle_weight_at_conduction_bottom": 0.72, "gap_between_the_same_states_in_r²SCAN_eV": 2.08, "gap_between_the_same_states_with_bare_exchange_eV": 13.5, "band_gap_with_spin_orbit_eV": 3.5, "least_direct_gap_with_spin_orbit_eV": 3.5}, "ground_state": {"method": "r²SCAN", "program": "dft", "energy_above_hull_meV_per_atom": 0, "band_gap_eV": 2.08, "magnetic_order": "none"}, "notes_on_the_results": {"notes": ["Other k-points, in another valley or along a flat band, lie so near an edge in energy that whether the gap is direct is too close to tell. Taken at face value, the valence band is about as high at a point near k = (0.63, 0.21, −0.37) as at the zone-boundary point k = (1, 0, 0), and the conduction band is 0.05 eV higher at Γ than at the zone-boundary point k = (1, 0, 0).", "On 30 k-points, with the screening and the empty bands cut off at 100 eV, G₀W₀'s gap is an unconverged 3.91 eV between the final edge states. Extrapolating the mesh, from 15 and 30 points, changes that by −0.02 eV. The DFT code's own correction for the incomplete basis, taken from two further runs on that finer mesh, one without it and one with it and with the program's own choice of bands and screening cutoff, changes it by −0.40 eV. An edge lies between the mesh's points, where the correction is interpolated. The numerical error is about ±0.25 eV, mostly from the basis. The basis's share of that error isn't measured for this crystal, but is taken as 40% of the correction, and at least 0.25 eV.", "The compact d levels of Cr converge very slowly with the basis in GW, so where they form a band edge, the gap rests on the DFT code's correction for that basis, and may be off by a few tenths of an eV. Its accuracy isn't established for Cr, where the error may be larger.", "Spin–orbit coupling changes r²SCAN's gap by under 0.02 eV.", "As is usual, this G₀W₀ takes only the self-energy's diagonal, and linearises the quasiparticle equation. The weights Z are from the runs without the basis correction.", "The DFT code gives the quasiparticle levels and their correction for the basis, and our own scripts extrapolate them in k-points and interpolate them onto a denser mesh of k-points."]}, "run_times": {"this_property": ["G₀W₀@r²SCAN quasiparticle energies with their ground state (18 atoms, 15 k-points, 573 bands, 100 eV screening cutoff): 37 s on 4 vCPUs (AMD EPYC).", "G₀W₀@r²SCAN quasiparticle energies with their ground state (18 atoms, 30 k-points, 573 bands, 100 eV screening cutoff): 37 s on 16 vCPUs (AMD EPYC).", "r²SCAN single point with band energies (18 atoms, 60 k-points, bands at 9 k-points): 12 s on 4 vCPUs (AMD EPYC).", "G₀W₀@r²SCAN quasiparticle energies without the basis correction, with their ground state (18 atoms, 30 k-points, 573 bands, 100 eV screening cutoff): 3.0 min on 4 vCPUs (Intel Xeon).", "G₀W₀@r²SCAN quasiparticle energies with the basis correction, with their ground state (18 atoms, 30 k-points, 421 bands, 101 eV screening cutoff): 4.1 min on 4 vCPUs (Intel Xeon).", "r²SCAN+SOC single point with band energies (18 atoms, 60 k-points, with a search for the band edges over many further k-points): 17 s on 16 vCPUs (AMD EPYC).", "Together these used 46 vCPU-minutes."]}}